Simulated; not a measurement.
{"formula": "Ac3CuMn2O9", "space_group": "P-3m1", "property": "orbital make-up of the electronic states", "method": {"name": "r²SCAN+U (U = 3 eV on Cu and 1.7 eV on Mn), with Löwdin's projections of the states", "program": "our DFT code", "known_error": "In our tests on eleven compounds of Cr to Ni, VASP's U, which acts on other orbitals than our DFT code's, gave the d states 1 to 9 points more of the valence edge, in one made the lowest empty state another band's, and moved the d states' centre up by up to 0.4 eV and the anion's p down by up to 0.6 in the five where those were compared, while another choice of orbitals often changes a share by 10 to 60% of itself."}, "notes": ["Our DFT code projects the states on free atoms' orbitals, made orthogonal by Löwdin's method, and our own script averages over energy, so counts and shares are approximate.", "A shell's centre is the mean energy of the middle 80% of its filled states, over all its element's atoms, and its marks are the means around their 10% and 90% points. Its count includes its share of the bonds, so a formally empty shell has one too.", "What a shell has below the lowest energy that is counted, as in the 2s bands of N, O and F, is left out, so its count can be short.", "Energies are from the Fermi level, and states are counted down to −12 eV. A shell may have gaps between its marks, so its centre is a mean and needn't be a level. Weight in a distant band can pull a mark far out, and the centre too.", "The U lowers the filled states of the shell that it acts on and raises the empty ones, so these figures depend on its size.", "Densities of states are of both spins, and are converged to about 5%, except beside narrow peaks and in dips. Those at the Fermi level are averaged over about 0.1 eV, so beside a steep edge they take in its tail.", "The rest of the states lies in shells that aren't named, such as most elements' outer s, or in no orbital, as between the atoms. Most metals' empty p shells aren't projected on, so their neighbours' counts and shares take in part of that weight.", "The d shell of Ac is wide enough to take in part of the neighbours' states, so its weight in the filled states and at the Fermi level can be too high.", "The f shell of Ac is empty in the free atom, so its count is mixed in from other states, and its weight in the filled states and at the Fermi level depends much on the projection.", "The values leave out spin–orbit coupling.", "The remaining notes are on the crystal's structure and ground state.", "r²SCAN+U can choose the wrong magnetic order, or give one to a crystal that really has none."], "caution": "The crystal's structure or ground state is in some doubt; see the notes after the results.", "structure": {"cell": {"a": 5.573, "c": 6.837}, "sites": [["Cu", "1a", 0, 0, 0], ["Mn", "2d", "1/3", "2/3", 0.3329], ["Ac", "1b", 0, 0, 0.5], ["Ac", "2d", "1/3", "2/3", 0.8388], ["O", "3f", 0.5, 0, 0.5], ["O", "6i", 0.1725, 0.8275, 0.1748]], "relaxed_in": "r²SCAN+U (U = 3 eV on Cu and 1.7 eV on Mn)", "starting_structure": "a calculated one from the Alexandria database"}, "values": {"filled_shells": {"Cu 3d": {"electrons_per_atom": 9.4, "centre_eV": -3.04, "lower_mark_eV": -5.4, "upper_mark_eV": -1.0}, "Mn 3d": {"electrons_per_atom": 4.8, "centre_eV": -4.64, "lower_mark_eV": -6.4, "upper_mark_eV": -1.6}, "Ac 6d": {"electrons_per_atom": 1.0, "centre_eV": -4.12, "lower_mark_eV": -6.2, "upper_mark_eV": -2.2}, "Ac 5f": {"electrons_per_atom": 0.4, "centre_eV": -3.76, "lower_mark_eV": -6.3, "upper_mark_eV": -2.0}, "O 2p": {"electrons_per_atom": 4.9, "centre_eV": -3.73, "lower_mark_eV": -6.1, "upper_mark_eV": -1.9}}, "states_at_the_fermi_level_per_eV_per_atom": 0.058, "mean_states_per_eV_per_atom_in_ranges_from_the_fermi_level": {"−1.5 to 0 eV": 0.18, "−0.3 to 0 eV": 0.099, "0 to 0.3 eV": 0.036, "0 to 1.5 eV": 0.089}, "shares_at_the_fermi_level_percent": {"Cu 3d": 41, "O 2p": 29, "Mn 3d": 23, "the rest": 7}, "states_at_the_fermi_level_per_eV_per_atom_of_its_element": {"Cu 3d": 0.36, "Mn 3d": 0.099, "Ac 6d": 0.001, "Ac 5f": 0.0, "O 2p": 0.028}}, "ground_state": {"method": "r²SCAN+U", "program": "our DFT code", "energy_above_hull_meV_per_atom": 3, "magnetic_order": "ferrimagnetic"}, "notes_on_the_results": {"notes": ["Within 1.5 eV of the Fermi level the density of states, per eV and atom and averaged over about 0.1 eV, is highest (0.47) at −1.20 eV. It stays above half of that from −1.38 to −1.07 eV. Within 1.5 eV of the Fermi level it is lowest (0.033) at +0.15 eV.", "The remaining notes are on the crystal's structure and ground state.", "The gap depends on the magnetic order: on the k-points of the final runs in r²SCAN+U, an order with opposed spins at +14.9 meV per Mn has a gap of about 0.4 eV, where the given order has none.", "The electrons with a U may settle in several states, and this is the lowest that a search found in this cell.", "The crystal comes out as a metal with its U, which suits insulators: a U favours moments, and an order of charges or orbitals that would open a gap can be missed."]}, "run_times": {"this_property": ["Our DFT code, r²SCAN+U single point with density of states (15 atoms, 320 k-points, 1,960-point k-mesh for the density of states, spin-polarised): 94 s on 16 vCPUs (Intel Xeon)."]}}